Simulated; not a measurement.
{"formula": "KCa4(BO3)3", "space_group": "Ama2", "property": "spin–orbit splittings at the band edges", "method": {"name": "r²SCAN with spin–orbit coupling", "program": "dft", "known_error": "In our tests on 11 semiconductors with no atom heavier than tellurium, r²SCAN's split-off energies were typically 5% under the measured ones (in Carrier and Wei, arXiv:cond-mat/0403409), while its gaps are usually too narrow, and its spin splittings have had only one test against measurement (Sakano et al., arXiv:1205.3005)."}, "notes": ["The bands, and so the gap, were made self-consistent with spin–orbit coupling, with no atom moved.", "Coordinates of k are in the reciprocal axes of the conventional cell.", "The remaining notes are on the crystal's structure and ground state.", "The gap in r²SCAN is typically 20 to 30% too narrow, by our tests."], "structure": {"cell": {"a": 10.602, "b": 11.477, "c": 6.508}, "sites": [["K", "4b", 0.25, 0.0812, 0.0005], ["Ca", "4a", 0, 0, 0.469], ["Ca", "4b", 0.25, 0.3468, 0.2413], ["Ca", "8c", 0.0288, 0.2866, 0.6102], ["B", "4a", 0, 0, 0.8963], ["B", "4b", 0.25, 0.1211, 0.4438], ["B", "4b", 0.25, 0.3267, 0.8184], ["O", "4a", 0, 0, 0.1063], ["O", "4b", 0.25, 0.0342, 0.586], ["O", "4b", 0.25, 0.3523, 0.6134], ["O", "8c", 0.0264, 0.3983, 0.2909], ["O", "8c", 0.1376, 0.1657, 0.3636], ["O", "8c", 0.1379, 0.3087, 0.924]], "relaxed_in": "r²SCAN", "starting_structure": "a measured one from the Crystallography Open Database"}, "values": {"r²SCAN_gap_without_the_coupling_eV": 5.42, "r²SCAN_gap_with_the_coupling_eV": 5.42, "valence_top_at": "zone-boundary point k = (0, 1, 0)", "conduction_bottom_at": "Γ", "valence_spin_splitting_meV": 0, "valence_spin_splitting_coefficient_α_eV_Å": "under 0.05", "conduction_spin_splitting_meV": 0, "conduction_spin_splitting_coefficient_α_eV_Å": "under 0.05"}, "ground_state": {"method": "r²SCAN", "program": "dft", "energy_above_hull_meV_per_atom": 0, "magnetic_order": "none"}, "notes_on_the_results": {"notes": ["Without the coupling, neither edge is a threefold level that lies clear of the other bands, so no split-off energy is given.", "Spins at the valence edge: the band's two branches lie within 1 meV of each other. Near the zone-boundary point k = (0, 1, 0) they have no splitting that is linear in k, or one with a coefficient under 0.05 eV Å.", "Spins at the conduction edge: the band's two branches lie within 1 meV of each other. Near Γ they have no splitting that is linear in k, or one with a coefficient under 0.05 eV Å."]}, "run_times": {"this_property": ["r²SCAN+SOC single point with band energies (34 atoms, 24 k-points, with a search for the band edges over many further k-points): 2.2 min on 16 vCPUs (AMD EPYC)."]}}